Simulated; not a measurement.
{"formula": "La3RhIn5", "space_group": "P-62m", "property": "Bader charges", "method": {"name": "r²SCAN, with Bader's analysis of the density", "program": "our DFT code", "known_error": "In our tests on over 100 crystals, our DFT code's and VASP's mean charges of an element differed by 0.01 e in the median, and by about 0.3 e at most, in perchlorates, where our DFT code's match a calculation with all the electrons."}, "notes": ["Sites are numbered by element in the order of the structure's list, and are given only where an element's atoms differ by 0.05 e or more.", "A Bader charge is not an oxidation state: in a salt it's usually smaller, and in an alloy it also counts how the atoms share the space.", "Our own script averages the atoms' charges, and gives any maximum of the density on a bond between two like atoms of a non-metal or metalloid to those atoms.", "Electrons between the atoms, as in an electride, count as an atom's unless the density has a maximum there."], "structure": {"cell": {"a": 7.645, "c": 4.766}, "sites": [["La", "3f", 0.3867, 0, 0], ["Rh", "1a", 0, 0, 0], ["In", "2d", "1/3", "2/3", 0.5], ["In", "3g", 0.7676, 0, 0.5]], "relaxed_in": "r²SCAN", "starting_structure": "a calculated one from the Alexandria database"}, "values": {"mean_charges_e": {"La": 1.36, "Rh": -1.2, "In": -0.58}, "charges_of_unlike_sites_e": {"In1": -1.05, "In2": -0.26}, "mean_basin_volumes_Å3": {"La": 24.8, "Rh": 24.6, "In": 28.5}}, "ground_state": {"method": "r²SCAN", "program": "our DFT code", "energy_above_hull_meV_per_atom": 0, "magnetic_order": "none"}, "run_times": {"this_property": ["Our DFT code, r²SCAN single point with Bader charges (9 atoms, 539 k-points): 28 s on 4 vCPUs (AMD EPYC)."]}}